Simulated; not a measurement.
{"formula": "SrO", "space_group": "Fm-3m", "property": "the band gap in LAK, TASK, mTASK or HLE17, semilocal stand-ins for a hybrid", "method": {"name": "a meta-GGA made for gaps, starting from the crystal as relaxed in r²SCAN", "program": "VASP 6.6.1", "settings": {"functional": "HLE17"}, "run_in": "HLE17", "in_general": "Each meta-GGA is self-consistent on the ground state's structure and magnetic order, without spin–orbit coupling. In our tests against measured gaps, mean errors for s–p semiconductors and wide-gap insulators were: TASK +0.1 and −0.5 eV, mTASK +0.4 and +0.5, LAK −0.2 and −2.4, HLE17 −0.3 and −1.7, and r²SCAN −0.6 and −2.5. All were low for oxides with empty d shells, and TASK averaged −0.7 in oxides and fluorides. VASP gives the levels, and our own scripts find the band edges. Any check in GPAW calls Libxc through a wrapper of our own for LAK and HLE17, and makes some of its PAW files afresh.", "caveats": ["HLE17's authors scaled its exchange and correlation empirically, partly to match semiconductors' measured band gaps, and this crystal may have been among those used."]}, "values": {"band_gap_in_HLE17_in_eV": 4.37, "excess_of_the_least_direct_gap_over_the_band_gap_in_HLE17_in_eV": 0.12}, "structure": {"cell": {"a": 5.16}, "sites": [["Sr", "4a", 0, 0, 0], ["O", "4b", 0.5, 0.5, 0.5]], "relaxed_in": "r²SCAN", "starting_structure": "a measured one from the Crystallography Open Database"}, "notes_on_the_results": {"notes": ["Band gap in HLE17, by VASP, on the structure that r²SCAN gave: 4.37 eV, indirect, from Γ to X. The least direct gap is 4.49 eV, at X.", "Band gap in r²SCAN itself, by our DFT code in the ground state: 3.80 eV, indirect, from Γ to X."]}, "run_times": {"this_calculation": ["VASP, HLE17 ground state and band-edge search (2 atoms, 7×7×7 k-mesh): 28 s on 16 vCPUs (AMD EPYC)."]}}